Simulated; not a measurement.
{"formula": "FeCrF5", "space_group": "P-1", "property": "magnetic ordering temperature, exchange couplings and magnons", "method": {"name": "r²SCAN+U (U = 2.5 eV on Fe and 1 eV on Cr) fit to collinear orders' energies, with a classical Monte Carlo", "program": "The DFT code and UppASD 6.0.2", "known_error": "On oxides and fluorides with a U it was mostly too low, and came within a quarter of the measured ordering temperature for 7 of 9 in our first test but only 1 of 11 in a second, where it gave 0.1 to 2 times the measured one, and it was far too high for a ferromagnetic iodide."}, "notes": ["These values belong to the calculated collinear order, which may well not be the real one, and another order would have others.", "The couplings are from the energies of collinear orders, with the relaxed crystal held. 26 runs were made, in cells of up to 28 atoms. The k-meshes have 30 to 60 points.", "The model leaves out anisotropy, which can hold a collinear order against a small gain.", "The Curie–Weiss temperature is much rougher than an ordering temperature, and can have the wrong sign where couplings compete.", "A coupling's neighbours are the number of such pairs that an atom of its first site has, on average.", "With a U the couplings and magnons may still be too strong. Classical spins order too low, which can hide that in the temperature.", "An element's sites are numbered as they come in the structure.", "The remaining notes are on the crystal's structure and ground state.", "In our tests on five chlorides and bromides, the gap in r²SCAN with a U was up to 1.5 eV too narrow. We have tested no fluoride, whose gap may be several eV too narrow.", "r²SCAN+U can choose the wrong magnetic order, or give one to a crystal that really has none.", "With a U, an order of the d orbitals can distort a crystal far more than it really does."], "caution": "Some of these results are doubtful; see the notes after them.", "values": {"curie_temperature_K": null, "mean_field_temperature_K": null, "curie_weiss_temperature_K": -63, "model_keeps_the_order": false, "magnon_bandwidth_meV": null, "mean_spins_with_what_they_induce_μB": {"Fe": 4.0, "Cr1": 3.0, "Cr2": 3.0}, "chief_couplings": [{"pair": "Fe–Cr2", "distance_Å": 3.65, "neighbours": 1, "spins": "opposed", "J_meV": -2.0}, {"pair": "Fe–Cr2", "distance_Å": 3.65, "neighbours": 1, "spins": "opposed", "J_meV": -1.7}, {"pair": "Fe–Cr2", "distance_Å": 3.78, "neighbours": 1, "spins": "opposed", "J_meV": -1.1}, {"pair": "Fe–Cr1", "distance_Å": 3.66, "neighbours": 1, "spins": "parallel", "J_meV": -1.9}, {"pair": "Fe–Cr1", "distance_Å": 3.68, "neighbours": 1, "spins": "parallel", "J_meV": -1.5}, {"pair": "Fe–Cr1", "distance_Å": 3.8, "neighbours": 1, "spins": "parallel", "J_meV": -0.6}, {"pair": "Fe–Fe", "distance_Å": 3.67, "neighbours": 1, "spins": "parallel", "J_meV": -0.8}, {"pair": "Fe–Fe", "distance_Å": 3.75, "neighbours": 1, "spins": "parallel", "J_meV": -1.2}, {"pair": "Cr1–Cr2", "distance_Å": 3.71, "neighbours": 2, "spins": "opposed", "J_meV": -9.3}, {"pair": "Cr1–Cr1", "distance_Å": 5.19, "neighbours": 2, "spins": "parallel", "J_meV": 0.14}]}, "structure": {"cell": {"a": 5.189, "b": 5.349, "c": 7.392, "alpha": 98.69, "beta": 110.15, "gamma": 106.46}, "sites": [["Fe", "2i", 0.2485, 0.4995, 0.7466], ["Cr", "1a", 0, 0, 0], ["Cr", "1f", 0.5, 0, 0.5], ["F", "2i", 0.1392, 0.7861, 0.8544], ["F", "2i", 0.2178, 0.6739, 0.4923], ["F", "2i", 0.2569, 0.9603, 0.2343], ["F", "2i", 0.2987, 0.3234, 0.0164], ["F", "2i", 0.3128, 0.2063, 0.6038]], "relaxed_in": "r²SCAN+U (U = 2.5 eV on Fe and 1 eV on Cr)", "starting_structure": "a calculated one from the Alexandria database"}, "ground_state": {"method": "r²SCAN+U", "program": "dft", "energy_above_hull_meV_per_atom": 33, "magnetic_order": "ferrimagnetic"}, "notes_on_the_results": {"notes": ["They are fitted to E = −Σ J e·e over pairs of unit vectors, so a positive J favours parallel spins. There are 16 couplings, out to 5.3 Å, which take in those of longer bonds. Of the couplings, 6 are too small to tell from none, and taken as none. The fit has no separate term for one bond within that reach, at 5.30 Å, so its coupling is either missing or taken in by others. The fit misses the energies by 0.04 meV per spin, where those energies span 16 meV per spin. One of the orders lies 1.5 meV per spin below the calculated order.", "All of one atom's couplings add up to: Fe −1.23, Cr1 +10.9, Cr2 +28.2 meV. In such a sum each counts as positive where it favours this order. In the model, parallel spins lie 14 meV per spin above this order, with the structure held.", "Cooled in UppASD, the model ends in a spiral or canted state, 1.7 meV per spin below this order. That gain is 27.0% of the cooled state's energy. In that state the Fe–Cr2 pairs at 3.65 Å that are opposed in this order have a mean cosine of −0.28, and the Fe–Cr1 pairs at 3.66 Å that are parallel in this order have a mean cosine of −0.35.", "In a classical Monte Carlo (UppASD) the cooled state orders at 16 K, against 74 K in mean field. Since that state isn't the collinear order that was calculated, neither of its temperatures is given as a value. In a ferrimagnet the Curie–Weiss temperature describes only the susceptibility far above the transition, and says little about the transition itself.", "With the same couplings, quantum spins that all had one S would have mean-field and Curie–Weiss temperatures (S + 1)/S times as large as these classical ones. But the model's moments differ in size, and if the real spins do too, no such factor holds.", "The remaining notes are on the crystal's structure and ground state.", "The crystal's relaxation moved far from the starting structure.", "The crystal's relaxation began in space group C2/c with 14 atoms in the primitive cell, and didn't keep that symmetry."]}, "run_times": {"this_property": ["r²SCAN+U single point, 4 runs (14 atoms, 60 k-points, spin-polarised): 19 to 20 s each on 4 vCPUs (AMD EPYC), summing to 78 s.", "r²SCAN+U single point, 22 runs (28 atoms, spin-polarised): from 10 s (30 k-points) to 28 s (36 k-points) on 16 vCPUs (AMD EPYC), summing to 5.5 min.", "UppASD, classical Heisenberg Monte Carlo temperature scan with the model's ground state (4 spins and 17 couplings per cell, supercells of some thousands of spins): 40 s on 16 vCPUs (Intel Xeon).", "Together these used 1.7 vCPU-hours."]}}